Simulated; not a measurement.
{"formula": "Cd2P3I", "space_group": "C2/c", "property": "electric field gradients and quadrupole couplings", "method": {"name": "r²SCAN", "program": "dft", "known_error": "In our tests on 74 crystals, 83 quadrupole couplings of various elements lay typically 10% from the measured ones, and within 25% four times in five, though small ones can be far off."}, "notes": ["The gradients are for atoms at rest. Vzz is the tensor's principal value of largest size. A coupling is the size of eQVzz/h, for the isotope's tabulated quadrupole moment Q (Stone, IAEA, INDC(NDS)-0833, 2021). A site's number counts its element's sites in the structure's order.", "Spin–orbit coupling is left out, which can move the gradients at and beside I. In our tests it moved some heavy elements' by next to nothing, and Bi's in Bi₂Se₃ by over half.", "The remaining notes are on the crystal's structure and ground state.", "A measured crystal that otherwise matches it is reported with a distortion to a lower symmetry, which the calculated one lacks.", "The gap in r²SCAN is typically 20 to 30% too narrow, by our tests."], "caution": "Some of these results are doubtful; see the notes after them.", "structure": {"cell": {"a": 8.32, "b": 9.355, "c": 7.581, "beta": 99.5}, "sites": [["Cd", "8f", 0.2485, 0.1422, 0.221], ["P", "4e", 0, 0.305, 0.25], ["P", "8f", 0.1105, 0.4545, 0.461], ["I", "4e", 0, 0.8788, 0.25]], "relaxed_in": "r²SCAN", "starting_structure": "a measured one from the Crystallography Open Database"}, "values": {"sites": {"Cd": {"Vzz_1e21_V_per_m2": -13.1, "asymmetry": 0.97}, "P1": {"Vzz_1e21_V_per_m2": -7.45, "asymmetry": 0.88}, "P2": {"Vzz_1e21_V_per_m2": -7.86, "asymmetry": 0.79}, "I": {"Vzz_1e21_V_per_m2": -21.3, "asymmetry": 0.15, "Vzz_axis": "along c", "isotope": "127I", "quadrupole_coupling_size_MHz": 355, "highest_NQR_line_MHz": 106}}}, "ground_state": {"method": "r²SCAN", "program": "dft", "energy_above_hull_meV_per_atom": 4, "magnetic_order": "none"}, "notes_on_the_results": {"notes": ["By Löwdin's projections, I's p orbital along the axis of Vzz holds 1.94 electrons, and the two across it 1.85 each on average. These counts move charge from anions to cations, so they compare only between sites with like neighbours, and to about 0.03 electron. In our tests an imbalance of under 0.2 electron followed the gradient poorly.", "Where the asymmetry is near 1, Vzz's sign and axis say little.", "The remaining notes are on the crystal's structure and ground state.", "The crystal's relaxation began in space group Cc with 12 atoms in the primitive cell, and ended within 0.03 Å of the higher symmetry of space group C2/c."]}, "run_times": {"this_property": ["r²SCAN single point with electric field gradients (12 atoms, 147 k-points): 31 s on 4 vCPUs (AMD EPYC).", "r²SCAN single point (12 atoms, 147 k-points): 44 s on 4 vCPUs (AMD EPYC).", "Together these used 5.0 vCPU-minutes."]}}